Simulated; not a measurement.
{"formula": "SrCo2AsN", "space_group": "Cmcm", "property": "magnetocrystalline anisotropy and orbital moments", "method": {"name": "r²SCAN with spin–orbit coupling, in the projected form, by second variation, summed by tetrahedra, without the spins' canting", "program": "dft", "known_error": "On 20 ferromagnetic metals in our tests, given their measured structures and orders, it had the measured easy direction for 16 and the anisotropy constant within a factor of two for 10, but another order can reverse its sign. r²SCAN has no unique form for spins that can tilt. On 60 random magnets with small cells, in the DFT code but with smearing, older PAW data and coarser k-meshes, the spin–orbit part in its multicollinear form, which we trust less, differed from the projected form's by a median of 21%, and had the other sign for 6."}, "notes": ["In the calculated order, spins are opposed in all of the Co–Co pairs at 2.71 Å and in none at 2.90 Å. The real crystal's pattern can be another.", "The anisotropy is for 0 K, and includes the dipolar energy. We haven't tested the orbital moments against measurements.", "The remaining notes are on the crystal's structure and ground state.", "r²SCAN can give a metal moments that are too large, or that the real one lacks, and can choose the wrong order.", "r²SCAN puts the magnetic metals Cr, Fe and Co too low in energy beside many of their compounds, so this crystal's energy above the hull may be too high."], "caution": "Some of these results are doubtful; see the notes after them.", "values": {"anisotropy_constant_MJ_per_m3": 0.0025, "anisotropy_energy_meV_per_magnetic_atom": 0.0006, "hard_axis": "b", "direction_is_clear_of_the_k_point_error": false, "orbital_moments_μB": {"spins along c": {"Co": 0.083}, "spins along a": {"Co": 0.087}}}, "structure": {"cell": {"a": 3.875, "b": 11.039, "c": 6.92}, "sites": [["Sr", "4c", 0, 0.4526, 0.25], ["Co", "8f", 0, 0.1582, 0.0539], ["As", "4c", 0, 0.7298, 0.25], ["N", "4a", 0, 0, 0]], "relaxed_in": "r²SCAN", "starting_structure": "a calculated one from the Alexandria database"}, "ground_state": {"method": "r²SCAN", "program": "dft", "energy_above_hull_meV_per_atom": 36, "magnetic_order": "antiferromagnetic"}, "notes_on_the_results": {"notes": ["Spin–orbit coupling is added to the collinear state by second variation. In r²SCAN the spin moments within atomic spheres are Co ±1.45 μB.", "The easiest direction comes out as c. Spins along a cost 0.0006 meV per magnetic atom more, and along b, the hardest, 0.2092. The barrier between the first two is K = 0.002 MJ/m³, to within about 0.044 from the k-points and how they are summed. K is too near its error, so which direction is easier isn't settled.", "In meV per magnetic atom, the energy along a less that along c is made of +0.0359 from spin–orbit coupling in second variation with smearing, −0.0151 from removing the smearing and −0.0202 from the dipolar fields between the atoms (without a sample's shape). Half the change in each element's spin–orbit energy is Sr +0.0046, Co +0.0768, As −0.0415, N −0.0019. That splits what two elements cause together equally between them, and would add up to the first part if second order were exact.", "Orbital moments are means over a site's atoms, projected on orthogonalised (Löwdin) atomic orbitals, in second variation, and positive where parallel to the atom's spin.", "The elements' parts nearly cancel, so second variation may be far off a self-consistent result.", "The dipolar part is summed over the spin density of the run without spin–orbit coupling. It leaves out each atom's field on itself, taking an atom to be all the points that lie nearest to it. With touching spheres as the atoms, it would be −0.0185 meV per magnetic atom, in place of −0.0202.", "In its projected form, r²SCAN sees the spin density only along the direction that is being tested, so a tilt of the spins away from that direction has no exchange field. Symmetry lets the spins cant when they lie along some of these directions. The projected form leaves out the energy of that canting, which can exceed the whole anisotropy, and reverse its sign.", "The finest k-mesh has 1,152 points. The directions' energies are summed on it by tetrahedra, which have no smearing but converge more slowly with the k-mesh. The density, the spin and orbital moments and the elements' shares have a Gaussian smearing of 0.1 eV. The PAW data and the cutoff, of 561 eV, are the defaults of the DFT code."]}, "run_times": {"this_property": ["r²SCAN single point (20 atoms, 144 k-points, spin-polarised): 73 s on 8 vCPUs (Intel Xeon).", "NumPy and SciPy, dipolar sum over the spin density: 11 s on 8 vCPUs (Intel Xeon).", "r²SCAN single point with force-theorem magnetic anisotropy, continued from the converged state (20 atoms, 144 k-points, 1,152-point k-mesh for the non-self-consistent bands, spin-polarised): 14 min on 8 vCPUs (Intel Xeon).", "Together these used 2.0 vCPU-hours."]}}